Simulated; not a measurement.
{"formula": "Sn2OF2", "space_group": "C2/m", "property": "one free layer's structure and bands, and the energy to peel it off the crystal", "method": {"name": "r²SCAN+rVV10, with HSE06 for the gap that is marked so", "program": "dft", "known_error": "In our tests its exfoliation energies lay within the wide scatter of measurements for three crystals and 35% under the one measurement for a fourth, the gaps of 11 monolayers were on average a fifth narrower than tunnelling spectra give on a substrate (which itself narrows them), and the ionisation energies of three dichalcogenides were within 0.15 eV of the usual values on a substrate, so that with the narrow gaps their affinities came out 0.4 to 0.6 eV too large, while wide-gap BN's ionisation energy was 1.5 eV too small. Those tests were all without HSE06."}, "notes": ["Here k is in the reciprocal vectors of the layer's cell.", "The layer's other figures leave out spin–orbit coupling.", "The layer was relaxed with about 14 Å of vacuum between its images, keeping its symmetry, and wasn't tested for distortions or unstable vibrations. Its cell is converged to about 0.3% by its stress, with any steps made between relaxations in fixed cells.", "The space group and the ground state are the bulk crystal's, as are the sizes of the errors in the later notes, though their warnings about the method hold for the layer too.", "The remaining notes are on the crystal's structure and ground state.", "A crystal with this formula and space group has been made, but this one began from another, predicted structure, and needn't have the same arrangement of atoms.", "The gap in r²SCAN+rVV10 is typically 20 to 30% too narrow, by our tests."], "caution": "Some of these results are doubtful; see the notes after them.", "values": {"exfoliation_energy_meV_per_Å2": 22.9, "exfoliation_energy_meV_per_atom": 72, "exfoliation_energy_without_relaxing_the_layer_meV_per_Å2": 32.4, "layer_band_gap_eV": 2.9, "layer_gap_is_direct": null, "layer_least_direct_gap_eV": 2.91, "layer_least_direct_gap_at": "k = (0.5, 0)", "layer_band_gap_hse06_eV": 3.46, "layer_band_gap_with_spin_orbit_eV": 2.88, "layer_ionisation_energy_eV": 5.27, "layer_electron_affinity_eV": 2.37, "layer_magnetic_order": "none", "layer_thickness_between_outermost_nuclei_Å": 3.0, "layer_strain_when_freed_percent": {"least": -3.1, "greatest": 0.8}, "layer_spacing_in_the_crystal_Å": 5.7, "shortest_contact_between_layers_Å": 2.81}, "structure": {"free_layer": {"layer_group_in_its_standard_setting": "c2/m11", "cell": {"a": 4.407, "b": 7.327, "gamma": 107.5}, "columns": ["element", "x", "y", "height_Å"], "atoms": [["Sn", 0.5514, 0.1028, -1.502], ["Sn", 0.2847, 0.5695, -1.447], ["Sn", 0.7152, 0.4305, 1.447], ["Sn", 0.4486, 0.8972, 1.502], ["O", 0.4155, 0.831, -0.564], ["O", 0.5845, 0.169, 0.564], ["F", 0.0863, 0.1726, -1.166], ["F", 0.7606, 0.5211, -0.643], ["F", 0.2394, 0.4789, 0.643], ["F", 0.9137, 0.8274, 1.166]], "relaxed_in": "r²SCAN+rVV10"}, "bulk_crystal": {"cell": {"a": 11.638, "b": 4.373, "c": 8.321, "beta": 121.82}, "sites": [["Sn", "4i", 0.0711, 0, 0.3683], ["Sn", "4i", 0.3129, 0, 0.8766], ["O", "4i", 0.1208, 0, 0.6482], ["F", "4i", 0.2352, 0, 0.0686], ["F", "4i", 0.3542, 0, 0.5553]], "relaxed_in": "r²SCAN+rVV10", "starting_structure": "a calculated one from the Alexandria database"}}, "ground_state": {"method": "r²SCAN+rVV10", "program": "dft", "energy_above_hull_meV_per_atom": 83, "magnetic_order": "none"}, "notes_on_the_results": {"notes": ["The layer changes its shape when it's freed, with atoms moving by up to 1.5 Å.", "The layer's gap comes out indirect, with its valence top at k = (0.5, 0) and its conduction bottom at a point near k = (0.46, 0.21), but by under 0.1 eV, too little for the method to settle.", "In HSE06, by the DFT code, at the same positions and without spin–orbit coupling, the layer's gap is 3.46 eV, direct or nearly so. The crystal's gap in HSE06 is 3.12 eV.", "In the DFT code's r²SCAN+rVV10, the layer's gap is 2.88 eV with spin–orbit coupling and 2.90 eV without.", "The shortest contact between the crystal's layers is Sn–F, which may be partly a chemical bond, unlike those in the van der Waals crystals of our tests.", "The remaining notes are on the crystal's structure and ground state.", "Another structure of this formula, a measured one (COD 2106752) in space group C2/m too but with its atoms arranged differently, lies 68 meV per atom below the crystal."]}, "run_times": {"this_property": ["r²SCAN+rVV10 single point, 16 runs (10 atoms): from 14 s (90 k-points) to 20 s (18 k-points, cell with vacuum) on 4 vCPUs, summing to 4.3 min.", "r²SCAN+rVV10 relaxation in a fixed cell, 6 runs (10 atoms, 18 k-points, cell with vacuum): from 5 s (4 steps) to 10 s (11 steps) on 16 vCPUs (AMD EPYC), summing to 45 s.", "r²SCAN+rVV10 single point with band energies, 6 runs (10 atoms, cell with vacuum): from 6 s (15 k-points, bands at 50 k-points) to 12 s (25 k-points, bands at 69 k-points) on 16 vCPUs, summing to 50 s.", "HSE06 single point with band energies, 2 runs (10 atoms): 10 s (15 k-points, bands at 2 k-points, cell with vacuum) and 10 s (72 k-points, bands at 3 k-points) on 16 vCPUs (AMD EPYC).", "r²SCAN+rVV10+SOC single point with band energies (10 atoms, 15 k-points, bands at 12 k-points, cell with vacuum): 7 s on 16 vCPUs (AMD EPYC).", "Together these used 50 vCPU-minutes."]}}